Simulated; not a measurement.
{"formula": "Ba3Sc2O5Se", "space_group": "P4/mmm", "property": "band gap", "method": {"name": "HSE06, without phonons or spin–orbit coupling, but for the values that name the coupling", "program": "dft", "known_error": "In our tests on 150 semiconductors to which it gave 1 to 4 eV, HSE06 missed the measured gap by 0.3 eV on average, and was up to about 1 eV too narrow in ionic ones."}, "notes": ["The change that spin–orbit coupling makes to the gap is from HSE06 made self-consistent with it.", "In our tests on 16 gaps under 4 eV, HSE06 with the coupling was 0.2 eV narrower than measured on average, and it can be 1 eV narrower in an ionic crystal."], "structure": {"cell": {"a": 4.169, "c": 11.54}, "sites": [["Ba", "1a", 0, 0, 0], ["Ba", "2g", 0, 0, 0.3431], ["Sc", "2h", 0.5, 0.5, 0.1713], ["O", "1c", 0.5, 0.5, 0], ["O", "4i", 0, 0.5, 0.195], ["Se", "1d", 0.5, 0.5, 0.5]], "relaxed_in": "r²SCAN", "starting_structure": "a calculated one, made by putting other elements into a structure from the Materials Project or the Crystallography Open Database and relaxing it with the learned potential PET-OMat"}, "values": {"band_gap_eV": 3.44, "gap_type": "indirect", "valence_top_at": "Γ", "conduction_bottom_at": "M", "least_direct_gap_eV": 3.58, "least_direct_gap_at": "Γ", "band_gap_with_spin_orbit_eV": 3.28, "least_direct_gap_with_spin_orbit_eV": 3.43}, "ground_state": {"method": "r²SCAN", "program": "dft", "energy_above_hull_meV_per_atom": 0, "band_gap_eV": 2.87, "magnetic_order": "none"}, "run_times": {"this_property": ["HSE06 single point with band energies (11 atoms, 50 k-points, bands at 4 k-points): 11 s on 16 vCPUs (AMD EPYC).", "r²SCAN+SOC single point with band energies (11 atoms, 32 k-points, with a search for the band edges over many further k-points): 8 s on 16 vCPUs (AMD EPYC).", "HSE06+SOC single point with band energies (11 atoms, 50 k-points, bands at 1 k-point): 2.0 min on 16 vCPUs (AMD EPYC).", "Together these used 38 vCPU-minutes."]}}